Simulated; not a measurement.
{"formula": "CsNaRe2O8", "space_group": "P-3m1", "property": "orbital make-up of the electronic states", "method": {"name": "r²SCAN, with Löwdin's projections of the states", "program": "our DFT code", "known_error": "In our tests on 61 crystals, our DFT code and VASP agreed within 0.05 eV on a centre and 1 point on a share nine times in ten, but another choice of orbitals often changes a share by 10 to 60% of itself, and typically moves a centre by 0.1 eV, or by 0.3 for an early metal's d and 0.7 for a metal's p."}, "notes": ["Our DFT code projects the states on free atoms' orbitals, made orthogonal by Löwdin's method, and our own script averages over energy, so counts and shares are approximate.", "A shell's centre is the mean energy of the middle 80% of its filled states, over all its element's atoms, and its marks are the means around their 10% and 90% points. Its count includes its share of the bonds, so a formally empty shell has one too.", "What a shell has below the lowest energy that is counted, as in the 2s bands of N, O and F, is left out, so its count can be short.", "Energies are from the valence-band top, and states are counted down to −12 eV, or −17 for Cs 5p. A shell may have gaps between its marks, so its centre is a mean and needn't be a level. Weight in a distant band can pull a mark far out, and the centre too.", "The shares of the highest filled and the lowest empty state are means over any states that are degenerate with them. Those within 0.3 eV can differ, since a flatter band nearby can outweigh that state.", "The rest of the states lies in shells that aren't named, such as most elements' outer s, or in no orbital, as between the atoms. Most metals' empty p shells aren't projected on, so their neighbours' counts and shares take in part of that weight.", "The empty d shell of Cs isn't projected on, so the other atoms' shares take in part of that weight.", "These states are calculated without spin–orbit coupling, which would split Cs 5p and Re 5d.", "The remaining notes are on the crystal's structure and ground state.", "The gap in r²SCAN is typically 20 to 30% too narrow, by our tests."], "structure": {"cell": {"a": 6.044, "c": 8.046}, "sites": [["Cs", "1a", 0, 0, 0], ["Na", "1b", 0, 0, 0.5], ["Re", "2d", "1/3", "2/3", 0.2511], ["O", "2d", "1/3", "2/3", 0.0362], ["O", "6i", 0.1769, 0.8231, 0.3198]], "relaxed_in": "r²SCAN", "starting_structure": "a calculated one from the Alexandria database"}, "values": {"filled_shells": {"Cs 5p": {"electrons_per_atom": 6.0, "centre_eV": -5.16, "lower_mark_eV": -5.4, "upper_mark_eV": -3.7}, "Re 5d": {"electrons_per_atom": 3.9, "centre_eV": -3.75, "lower_mark_eV": -4.2, "upper_mark_eV": -3.5}, "O 2p": {"electrons_per_atom": 4.7, "centre_eV": -1.6, "lower_mark_eV": -3.9, "upper_mark_eV": -0.2}}, "shares_within_0.3_eV_of_the_valence_band_top_percent": {"O 2p": 99, "the rest": 1}, "shares_within_0.3_eV_of_the_conduction_band_bottom_percent": {"Re 5d": 49, "O 2p": 46, "the rest": 5}, "shares_of_the_highest_filled_state_percent": {"O 2p": 99, "the rest": 1}, "shares_of_the_lowest_empty_state_percent": {"Re 5d": 48, "O 2p": 44, "the rest": 8}}, "ground_state": {"method": "r²SCAN", "program": "our DFT code", "energy_above_hull_meV_per_atom": 14, "magnetic_order": "none"}, "notes_on_the_results": {"notes": ["The highest energy at which Cs 5p holds most of the states is −5.10 eV, and the next band begins 0.85 eV above that."]}, "run_times": {"this_property": ["Our DFT code, r²SCAN single point with density of states (12 atoms, 75 k-points, 847-point k-mesh for the density of states): 15 s on 16 vCPUs (Intel Xeon)."]}}